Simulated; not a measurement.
{"material": "amorphous SiO₂/largely crystalline HfO₂ with an oxide layer of 50% Na and 50% Tc, at 10.9×10¹⁴ cations/cm²", "family": "thinner and thicker dipole layers between amorphous silica and largely crystalline hafnia", "design": {"dopant": "Na", "codopant": "Tc", "share": 50, "cations": 12}, "added_cations_1e14_per_cm2": {"Na": 5.44, "Tc": 5.44}, "method": "Learned potentials made this structure. NEP89 quenched the two films, and PET-MAD relaxed them, and then, with every mass set to 25 u, melted the middle of the stack at 5000 K, held it at 3200 K for 4.5 ps, cooled it to 1400 K in 9 ps and then to 100 K, and relaxed it. r²SCAN at 500 eV (PAW, Γ point, dipole correction) then relaxed it for up to 12 steps, towards 0.12 eV/Å. Atoms tagged 0 stayed where the potentials put them, and those tagged 2 moved as one body. The undoped stacks' and crystalline oxides' values were calculated beforehand in the DFT code, with the same PAW files. A threshold shift is the vacuum step of a blank, which is the same stack with a layer of HfO₂, less this stack's. In trials with Tc alone, at eight cations a cell, no chain of bonds joined the silica to the hafnia in 8 of 11 cells. The shift of such a cell is that of two separate faces with the oxide between them, and not of a bonded gate stack. The blank's layer has as many cations as this one. What HSE06 adds to the blank is taken from a blank with eight. No cell was tested for whether bonds still join the silica to the hafnia.", "check_against_measurements": "At this dose the method failed its check. With La, Al and Y, mean shifts from the blank were 0.37 V off, where predicting no shift gives 0.29, though the three came out in the measured order. From the stack with no layer, which wasn't the check's zero, they were 0.20 V off. The measured values were interpolated or scaled from other doses, and the other elements and quantities are unchecked at this one. No measured shift was compared for Na. No measured shift was compared for Tc.", "limits": "There is no silicon channel, gate metal or fixed charge, and the layer was put at the interface by hand. The potentials have no explicit long-range electrostatics. PET-MAD's energies favour large dipoles more than r²SCAN's do, so it probably exaggerates differences between layers. The slab's free faces can set its gap. The melt's height is fixed by an assumed volume for each oxide, which the added thickness mostly repeats.", "note": "This is one small glass. Its step scatters from glass to glass by 0.6 to 1.2 V, depending on the layer, so only the mean of many is a prediction. A state's shares are as the DFT code divides it among the atoms, and another division would give other shares.", "zero_of_the_shifts": "The blank only adds HfO₂ to HfO₂, which should shift nothing, yet its vacuum step lies 0.41 ± 0.05 V from that of the stack with no layer, for an unknown cause. So the zero of these shifts is unsure by about that much, and those from the blank were mostly more negative than the measured ones.", "r2SCAN": {"vacuum_step_hafnia_less_silica_eV": 0.931, "slab_gap_eV": 0.4, "highest_filled_state_shares": {"O": 0.94, "Si": 0.0, "Hf": 0.06, "Tc": 0.0, "Na": 0.0}, "lowest_empty_state_shares": {"O": 0.51, "Si": 0.01, "Hf": 0.0, "Tc": 0.48, "Na": 0.0}, "threshold_shift_V": -2.814, "largest_force_left_eV_per_angstrom": 0.52, "dopants": {"Na": {"effective_coordination_number": 3.88, "oxygen_bond_angstrom": 2.356, "share_of_its_oxygens_on_Si": 0.13, "share_of_its_oxygens_on_Hf": 0.57}, "Tc": {"effective_coordination_number": 3.9, "oxygen_bond_angstrom": 1.719, "share_of_its_oxygens_on_Si": 0.08, "share_of_its_oxygens_on_Hf": 0.33}}, "Si_O_Si_bridges": 46, "oxygens_on_one_Si": 4, "O_O_bonds": 0}, "structure_from_the_learned_potentials": {"cell_angstrom": [10.5, 10.5, 32.0], "elements": "O O O Si O O O Si Si Si O O O O Si O O O O O O O O O O Si Si O O O Si Si O Si O O Si O O O Si Si Si O Si O O Si O O O O O O O O Si O Si O O Si Si O Si O Si Si O Si O O O Hf O O Hf O O Hf O O O Hf O O Hf Hf Hf O O Hf Hf O O O Hf Hf O O O O O O O Hf O Hf Hf Hf O O O O O O O Hf O O Hf O O Hf O Hf O O O Hf Hf O Hf O O O O O O O O Hf Hf O O O Tc O Tc O O O O O O Tc O O Tc Na O Na O O Na O O Na O O O O Na O O Tc O O Na Tc", "tags": "100111011010110110000010100110101110001000001010011100100010110000110111221221111112122221112211212222122111121212221111221121111111212112222121111111111111111111111111111111111111", "positions_angstrom": [[1.469, 6.168, 12.665], [8.244, 7.063, 5.064], [1.873, 1.411, 6.883], [2.852, 2.352, 11.789], [1.839, 8.696, 11.666], [2.363, 6.432, 10.143], [1.326, 9.439, 7.152], [7.19, 6.239, 10.66], [9.36, 2.605, 9.342], [7.905, 9.722, 8.359], [7.445, 2.17, 11.982], [9.821, 8.393, 6.342], [8.15, 7.496, 11.136], [1.528, 2.698, 12.661], [4.308, 3.884, 6.272], [2.824, 0.774, 11.471], [5.481, 3.377, 10.25], [9.495, 9.501, 8.689], [7.973, 9.884, 5.148], [5.726, 4.216, 5.549], [7.394, 2.097, 5.416], [3.8, 10.243, 7.377], [9.704, 1.612, 13.295], [7.485, 3.846, 7.465], [7.404, 5.964, 9.092], [7.238, 3.66, 5.852], [0.405, 1.994, 6.632], [9.845, 1.882, 10.727], [7.423, 4.738, 11.315], [1.698, 5.361, 7.619], [5.01, 8.014, 11.563], [2.68, 9.256, 8.0], [2.987, 3.399, 10.517], [2.762, 9.78, 10.874], [7.744, 2.511, 9.54], [7.784, 0.582, 7.478], [1.443, 4.853, 6.088], [3.001, 4.612, 5.578], [4.175, 2.546, 12.768], [8.394, 4.509, 5.074], [8.338, 4.94, 8.323], [3.43, 1.327, 7.273], [1.965, 6.646, 8.558], [0.536, 7.417, 8.615], [7.594, 9.056, 11.279], [4.382, 4.26, 7.876], [9.488, 4.254, 9.316], [0.031, 8.687, 7.745], [7.431, 8.528, 7.321], [2.173, 9.876, 9.398], [4.241, 9.137, 10.678], [6.249, 8.877, 12.196], [0.649, 3.451, 5.996], [0.347, 5.81, 5.285], [7.163, 9.626, 9.791], [4.195, 2.248, 6.185], [9.213, 5.822, 5.6], [9.158, 5.789, 7.227], [6.986, 3.222, 10.809], [9.852, 1.128, 5.752], [3.824, 7.278, 12.393], [0.703, 1.922, 13.916], [8.248, 0.815, 5.925], [3.086, 7.684, 7.939], [8.273, 8.459, 5.905], [10.147, 2.132, 8.028], [2.284, 7.079, 11.71], [4.173, 3.35, 9.296], [3.798, 1.894, 8.745], [8.863, 1.322, 11.963], [6.017, 6.537, 14.384], [5.673, 6.763, 10.774], [9.144, 1.076, 24.66], [5.22, 9.912, 25.361], [7.196, 3.6, 21.874], [3.946, 2.77, 26.559], [5.419, 6.233, 25.048], [3.074, 1.385, 18.207], [5.597, 0.931, 21.198], [6.254, 2.741, 20.308], [3.708, 4.182, 15.061], [4.672, 2.67, 22.999], [4.86, 8.537, 20.933], [2.839, 7.795, 26.305], [0.563, 3.104, 15.066], [1.052, 4.446, 24.866], [5.313, 2.699, 25.018], [7.773, 1.033, 26.197], [0.382, 6.442, 24.848], [8.729, 6.807, 18.656], [9.293, 1.991, 20.788], [9.643, 3.203, 19.304], [2.599, 4.448, 26.168], [3.4, 9.75, 26.754], [8.798, 3.825, 24.352], [7.241, 6.697, 24.037], [10.481, 2.644, 25.125], [4.045, 0.736, 22.557], [6.019, 8.181, 25.85], [6.868, 6.02, 26.546], [3.806, 4.353, 24.523], [6.334, 4.418, 24.641], [0.571, 2.396, 23.106], [8.733, 9.554, 26.159], [1.145, 8.39, 25.396], [5.023, 1.095, 17.718], [6.765, 1.155, 18.994], [3.066, 2.988, 19.543], [3.794, 4.502, 22.465], [7.994, 7.654, 25.72], [7.571, 4.078, 19.151], [9.142, 2.702, 26.678], [5.084, 9.598, 23.299], [1.468, 2.778, 26.731], [1.57, 6.204, 26.609], [1.123, 0.787, 25.19], [7.88, 9.442, 21.111], [7.926, 5.078, 22.976], [6.841, 0.665, 16.437], [2.015, 6.629, 22.966], [10.231, 9.883, 24.597], [3.873, 7.823, 24.647], [10.332, 10.238, 22.592], [0.7, 1.448, 21.408], [6.157, 0.09, 26.936], [6.176, 9.765, 20.139], [9.481, 8.003, 24.269], [4.825, 6.164, 22.82], [2.224, 4.477, 21.189], [3.786, 8.084, 22.562], [0.707, 5.803, 21.566], [2.801, 1.646, 21.123], [7.906, 4.346, 26.044], [4.922, 9.84, 18.522], [6.436, 0.971, 24.632], [9.88, 5.687, 23.038], [4.408, 1.56, 15.611], [6.667, 2.785, 26.527], [9.298, 6.079, 26.056], [3.823, 0.973, 24.683], [4.024, 6.061, 26.567], [9.833, 9.186, 20.971], [2.699, 1.169, 26.329], [1.005, 2.653, 19.518], [4.638, 3.872, 20.722], [7.665, 6.309, 21.188], [2.423, 6.366, 18.093], [9.285, 9.927, 16.216], [7.638, 5.878, 19.507], [7.983, 9.439, 18.542], [0.33, 5.874, 15.274], [2.711, 4.634, 18.24], [8.237, 5.929, 16.083], [2.848, 7.191, 19.524], [8.588, 10.201, 11.89], [7.363, 7.18, 15.236], [1.31, 0.646, 14.575], [4.997, 2.883, 18.613], [4.633, 2.881, 14.514], [7.984, 1.27, 22.66], [9.67, 4.016, 17.186], [3.43, 6.44, 14.51], [8.444, 7.969, 14.161], [0.246, 7.504, 20.768], [1.201, 1.172, 16.975], [2.677, 9.739, 22.28], [6.777, 8.299, 16.36], [10.418, 9.312, 14.195], [8.814, 4.24, 14.24], [9.245, 1.484, 17.864], [6.139, 6.413, 18.964], [0.485, 10.371, 19.993], [2.776, 9.739, 19.675], [3.24, 7.016, 16.734], [9.854, 4.869, 20.285], [8.241, 0.154, 17.348], [6.243, 3.307, 14.57], [0.778, 6.616, 17.873], [0.473, 4.604, 11.533], [9.892, 4.504, 15.513]]}, "structure_after_r2SCAN": {"cell_angstrom": [10.5, 10.5, 32.0], "elements": "O O O Si O O O Si Si Si O O O O Si O O O O O O O O O O Si Si O O O Si Si O Si O O Si O O O Si Si Si O Si O O Si O O O O O O O O Si O Si O O Si Si O Si O Si Si O Si O O O Hf O O Hf O O Hf O O O Hf O O Hf Hf Hf O O Hf Hf O O O Hf Hf O O O O O O O Hf O Hf Hf Hf O O O O O O O Hf O O Hf O O Hf O Hf O O O Hf Hf O Hf O O O O O O O O Hf Hf O O O Tc O Tc O O O O O O Tc O O Tc Na O Na O O Na O O Na O O O O Na O O Tc O O Na Tc", "tags": "100111011010110110000010100110101110001000001010011100100010110000110111221221111112122221112211212222122111121212221111221121111111212112222121111111111111111111111111111111111111", "positions_angstrom": [[1.265, 6.286, 12.58], [8.244, 7.063, 5.064], [1.873, 1.411, 6.883], [2.725, 2.45, 11.7], [1.818, 8.756, 11.652], [2.389, 6.489, 10.128], [1.326, 9.439, 7.152], [7.121, 6.248, 10.624], [9.34, 2.597, 9.34], [7.905, 9.722, 8.359], [7.398, 2.173, 11.955], [9.821, 8.393, 6.342], [8.097, 7.488, 11.098], [1.389, 2.797, 12.534], [4.308, 3.884, 6.272], [2.77, 0.872, 11.381], [5.449, 3.389, 10.247], [9.495, 9.501, 8.689], [7.973, 9.884, 5.148], [5.726, 4.216, 5.549], [7.394, 2.097, 5.416], [3.8, 10.243, 7.377], [9.632, 1.642, 13.271], [7.485, 3.846, 7.465], [7.381, 5.964, 9.064], [7.238, 3.66, 5.852], [0.405, 1.994, 6.632], [9.779, 1.808, 10.692], [7.396, 4.752, 11.278], [1.698, 5.361, 7.619], [4.945, 8.023, 11.514], [2.68, 9.256, 8.0], [2.941, 3.474, 10.431], [2.723, 9.847, 10.866], [7.715, 2.532, 9.513], [7.784, 0.582, 7.478], [1.443, 4.853, 6.088], [3.001, 4.612, 5.578], [4.041, 2.676, 12.706], [8.394, 4.509, 5.074], [8.338, 4.94, 8.323], [3.43, 1.327, 7.273], [1.965, 6.646, 8.558], [0.536, 7.417, 8.615], [7.549, 9.046, 11.27], [4.382, 4.26, 7.876], [9.467, 4.248, 9.317], [0.031, 8.687, 7.745], [7.431, 8.528, 7.321], [2.155, 9.898, 9.376], [4.207, 9.199, 10.682], [6.199, 8.85, 12.174], [0.649, 3.451, 5.996], [0.347, 5.81, 5.285], [7.139, 9.62, 9.773], [4.195, 2.248, 6.185], [9.213, 5.822, 5.6], [9.158, 5.789, 7.227], [6.954, 3.223, 10.786], [9.852, 1.128, 5.752], [3.769, 7.286, 12.361], [0.686, 1.873, 13.761], [8.248, 0.815, 5.925], [3.086, 7.684, 7.939], [8.273, 8.459, 5.905], [10.147, 2.132, 8.028], [2.208, 7.124, 11.688], [4.151, 3.361, 9.286], [3.798, 1.894, 8.745], [8.806, 1.308, 11.951], [6.339, 6.389, 13.842], [5.608, 6.793, 10.685], [9.092, 1.235, 24.571], [5.169, 10.071, 25.272], [7.157, 3.862, 21.725], [3.895, 2.929, 26.47], [5.368, 6.392, 24.959], [2.953, 1.569, 18.111], [5.646, 1.084, 21.093], [6.139, 2.949, 20.232], [3.584, 4.499, 14.856], [4.634, 2.837, 22.882], [4.973, 8.703, 20.821], [2.788, 7.954, 26.216], [0.585, 2.981, 15.009], [1.0, 4.605, 24.777], [5.262, 2.859, 24.929], [7.722, 1.192, 26.108], [0.33, 6.601, 24.759], [8.78, 6.854, 18.486], [9.234, 2.072, 20.778], [9.512, 3.218, 19.268], [2.548, 4.608, 26.079], [3.349, 9.909, 26.665], [8.75, 3.993, 24.24], [7.22, 6.867, 23.953], [10.43, 2.803, 25.036], [4.072, 0.902, 22.451], [5.967, 8.34, 25.761], [6.817, 6.179, 26.457], [3.754, 4.512, 24.434], [6.282, 4.577, 24.552], [0.52, 2.535, 23.006], [8.682, 9.713, 26.07], [1.094, 8.549, 25.307], [4.864, 1.298, 17.617], [6.704, 1.336, 18.796], [2.952, 3.17, 19.493], [3.712, 4.756, 22.385], [7.943, 7.813, 25.631], [7.542, 4.17, 19.037], [9.091, 2.862, 26.589], [5.096, 9.758, 23.208], [1.417, 2.938, 26.642], [1.518, 6.363, 26.52], [1.072, 0.946, 25.101], [7.997, 9.438, 20.602], [7.899, 5.292, 22.892], [6.588, 1.003, 16.223], [2.226, 6.568, 22.665], [10.179, 10.042, 24.508], [3.822, 7.982, 24.558], [10.326, 10.357, 22.495], [0.677, 1.546, 21.356], [6.106, 0.249, 26.847], [6.204, 9.95, 19.942], [9.446, 8.16, 24.163], [4.908, 6.312, 22.748], [2.121, 4.456, 21.054], [3.884, 8.224, 22.439], [0.699, 5.849, 21.421], [2.777, 1.751, 21.012], [7.854, 4.505, 25.955], [4.824, 10.036, 18.412], [6.385, 1.13, 24.543], [9.9, 5.866, 22.92], [4.136, 1.873, 15.535], [6.616, 2.944, 26.438], [9.247, 6.238, 25.967], [3.772, 1.132, 24.594], [3.973, 6.22, 26.478], [9.911, 9.223, 20.899], [2.647, 1.328, 26.24], [0.893, 2.705, 19.417], [4.552, 4.102, 20.64], [7.858, 6.544, 21.117], [2.592, 6.582, 17.991], [9.013, 10.318, 15.867], [7.752, 5.977, 19.468], [7.643, 9.544, 18.037], [0.561, 5.745, 15.344], [2.408, 4.838, 18.157], [8.342, 6.021, 15.851], [3.056, 7.235, 19.49], [8.525, 10.195, 11.877], [7.513, 7.152, 14.839], [1.422, 0.575, 14.158], [4.872, 3.063, 18.551], [4.467, 3.129, 14.419], [7.971, 1.794, 22.682], [9.564, 4.038, 17.015], [4.093, 6.773, 14.588], [8.678, 7.961, 13.874], [0.382, 7.57, 20.615], [0.907, 0.94, 17.781], [2.726, 9.837, 22.132], [6.665, 8.244, 15.796], [10.581, 9.258, 14.239], [8.997, 4.339, 14.058], [9.13, 1.576, 17.812], [6.219, 6.479, 18.993], [0.499, 10.434, 19.89], [2.82, 9.79, 19.694], [3.771, 6.93, 16.78], [9.79, 4.973, 20.124], [7.993, 0.424, 17.102], [6.089, 3.497, 14.497], [1.144, 7.342, 17.534], [-0.296, 4.967, 11.989], [10.03, 4.432, 15.413]]}, "run_times": ["melt and quench of 2 cells with the learned potential PET-MAD, 64 runs (180 atoms): 3,535 to 6,091 s each on 4 vCPUs (AMD EPYC).", "r²SCAN relaxation, 128 runs (180 atoms): 208 to 1,401 s each on 16 vCPUs (AMD EPYC, Intel Xeon).", "HSE06 single point (180 atoms): 2,008 s on 16 vCPUs (AMD EPYC)."]}